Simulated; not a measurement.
{"material": "amorphous Ta₂Zr₂O₉ on Si", "family": "amorphous insulators on silicon, germanium and other cubic channels", "design": {"channel": "Si", "host": "Zr", "guest": "Ta", "share": 0.5, "nitrogen": 0}, "what": "one periodic stack of amorphous Ta₂Zr₂O₉ and Si(001), with two interfaces", "formula": "Ta16Zr16O88Si88", "method": "A stack is periodic, with two abrupt interfaces on Si(001), and has no native oxide, interlayer, hydrogen or fixed charge. The insulator has just enough extra anions to take the electrons of the faces' cut bonds. The insulator was melted and quenched between the faces by the learned potential PET-MAD, with every mass set to 25 u, under restraints that keep the channel whole, its back bonds free of anions, the anions apart and the film unpolarised. Then r²SCAN relaxed it for up to about eight steps at one k-point, with the channel's inner planes held, and lined up the two sides by the potentials at their atoms. The insulator's edges are medians over 6 cells of the glass alone, which PET-MAD quenched and r²SCAN relaxed. They are from PBE0 with 1/ε∞ of exact exchange, in one snapshot of PET-MAD's zero-point and 300 K vibrations. The channel's edges are HSE06's at r²SCAN's lattice, with the valence edge raised as spin–orbit coupling raises r²SCAN's. The code is our DFT code, but for the channel's lattice and spin–orbit shift and the glass's ε∞, which are VASP's.", "check_against_measurements": {"summary": "This method failed its check, against internal photoemission from one group on 12 channels and photoemission from seven groups on silicon. Between channels, a change in the insulator's conduction edge over the channel's valence edge was 0.68 eV off (root mean square), where 0.5 was allowed and predicting no change gives 0.70. A change of insulator was 0.69 eV off for electrons, against 0.64, and 0.87 for holes, against 0.92. Without silica, both were about twice as far off as predicting no change. Against internal photoemission, the conduction edges of insulators other than silica lay 0.5 eV too low on silicon, on average, and 0.5 eV too high on germanium. Barriers for holes were 0.7 eV too high on average, and Al₂O₃'s and HfO₂'s on silicon 0.9 to 2.3 eV too high. Nine of the alloy channels weren't compared, SiGe among them. The channel's gap, which the barrier for electrons subtracts, is unchecked, as are the density, the permittivity and the bonds.", "properties": {}}, "caveats": ["The potential feels no long-range field, and it sets where the ions near the interface end up, and so the interface's dipole. Melting eight pairs again in r²SCAN moved their mean barriers by up to 0.7 eV, and the standard errors leave that out.", "A stack has a gap if r²SCAN gives it over 0.3 eV at its one k-point. The others are averaged in, and the mean is unsound if they are the majority.", "By our own rule, a cell is partly crystallised if its cations' strongest Bragg peak is over half a perfect crystal's. Glassy ones have 0.15 to 0.4 of it, and some lie between.", "The hybrid's gaps of these glasses can miss those of real films by about 2 eV either way. Silica's is 9.9 eV against a measured 8.9 (Afanas'ev and Stesmans, 2000)."], "against_photoemission": "This very pair wasn't compared. In the check's Ta₂O₅ on Si, the barrier for holes is 0.53 eV above one group's measured value. In the check's ZrO₂ on Si, the insulator's conduction edge over the channel's valence edge is 0.57 eV below the median of 3 series of measurements (whose values span 1.0 eV), and the barrier for holes is 0.30 eV above the median of 3 series of measurements (whose values span 0.6 eV). This design may miss by another amount.", "this_stack": {"electron_barrier_ev": 0.884, "hole_barrier_ev": 3.553, "r2scan_gap_at_one_k_point_ev": 1.1}, "mean_of_all_stacks": {"electron_barrier_ev": 0.8, "hole_barrier_ev": 3.636, "percent_with_a_gap": 100.0}, "partly_crystallised": false, "strongest_bragg_peak_of_the_cations": 0.443, "mean_atom_of_the_channel_faces": {"bonds_to_insulator_anions": 2.0, "bonds_to_insulator_cations": 0.0, "bonds_along_the_face": 0.0, "share_with_under_four_bonds": 0.0}, "largest_force_left_ev_angstrom": 0.049, "quench_ps": 13.8, "structure_from_learned_potential": {"lattice_angstrom": [[10.88, 0.0, 0.0], [0.0, 10.88, 0.0], [0.0, 0.0, 31.039]], "sites_fractional": [["Si", 0.0043, 0.9611, 0.4502], ["Si", 0.2911, 0.2915, 0.4421], ["Si", 0.9645, 0.4803, 0.439], ["Si", 0.2698, 0.7541, 0.4331], ["Si", 0.4806, 0.956, 0.4464], ["Si", 0.7661, 0.2632, 0.4396], ["Si", 0.4952, 0.4891, 0.4253], ["Si", 0.6902, 0.6954, 0.4406], ["Si", 0.1254, 0.3757, 0.3996], ["Si", 0.3806, 0.1211, 0.4031], ["Si", 0.1238, 0.8686, 0.3954], ["Si", 0.3715, 0.6207, 0.3867], ["Si", 0.6304, 0.3603, 0.3902], ["Si", 0.8779, 0.1056, 0.4029], ["Si", 0.6176, 0.8623, 0.3972], ["Si", 0.8577, 0.6186, 0.3951], ["Si", 0.9994, 0.2414, 0.3554], ["Si", 0.25, 0.0029, 0.354], ["Si", 0.9931, 0.7461, 0.3524], ["Si", 0.24, 0.4938, 0.3494], ["Si", 0.4953, 0.2387, 0.3513], ["Si", 0.7488, 0.9945, 0.3545], ["Si", 0.4996, 0.7499, 0.3483], ["Si", 0.746, 0.4956, 0.3483], ["Si", 0.125, 0.125, 0.3067], ["Si", 0.375, 0.375, 0.3067], ["Si", 0.125, 0.625, 0.3067], ["Si", 0.375, 0.875, 0.3067], ["Si", 0.625, 0.125, 0.3067], ["Si", 0.875, 0.375, 0.3067], ["Si", 0.625, 0.625, 0.3067], ["Si", 0.875, 0.875, 0.3067], ["Si", 0.0, 0.0, 0.2629], ["Si", 0.25, 0.25, 0.2629], ["Si", 0.0, 0.5, 0.2629], ["Si", 0.25, 0.75, 0.2629], ["Si", 0.5, 0.0, 0.2629], ["Si", 0.75, 0.25, 0.2629], ["Si", 0.5, 0.5, 0.2629], ["Si", 0.75, 0.75, 0.2629], ["Si", 0.125, 0.375, 0.2191], ["Si", 0.375, 0.125, 0.2191], ["Si", 0.125, 0.875, 0.2191], ["Si", 0.375, 0.625, 0.2191], ["Si", 0.625, 0.375, 0.2191], ["Si", 0.875, 0.125, 0.2191], ["Si", 0.625, 0.875, 0.2191], ["Si", 0.875, 0.625, 0.2191], ["Si", 0.0, 0.25, 0.1753], ["Si", 0.25, 0.0, 0.1753], ["Si", 0.0, 0.75, 0.1753], ["Si", 0.25, 0.5, 0.1753], ["Si", 0.5, 0.25, 0.1753], ["Si", 0.75, 0.0, 0.1753], ["Si", 0.5, 0.75, 0.1753], ["Si", 0.75, 0.5, 0.1753], ["Si", 0.125, 0.125, 0.1314], ["Si", 0.375, 0.375, 0.1314], ["Si", 0.125, 0.625, 0.1314], ["Si", 0.375, 0.875, 0.1314], ["Si", 0.625, 0.125, 0.1314], ["Si", 0.875, 0.375, 0.1314], ["Si", 0.625, 0.625, 0.1314], ["Si", 0.875, 0.875, 0.1314], ["Si", 0.9961, 0.0041, 0.0893], ["Si", 0.2513, 0.2481, 0.0874], ["Si", 0.9993, 0.4998, 0.0863], ["Si", 0.2485, 0.7507, 0.0886], ["Si", 0.5013, 0.9999, 0.086], ["Si", 0.7509, 0.2487, 0.0866], ["Si", 0.5026, 0.4961, 0.09], ["Si", 0.7502, 0.7507, 0.0865], ["Si", 0.1237, 0.371, 0.0436], ["Si", 0.3758, 0.1243, 0.042], ["Si", 0.1218, 0.8796, 0.0477], ["Si", 0.3738, 0.6186, 0.0489], ["Si", 0.6236, 0.3738, 0.0445], ["Si", 0.8751, 0.1233, 0.0426], ["Si", 0.6287, 0.879, 0.0412], ["Si", 0.8746, 0.6235, 0.0417], ["Si", 0.0179, 0.2294, 0.999], ["Si", 0.2216, 0.02, 0.0025], ["Si", 0.9858, 0.7744, 0.0032], ["Si", 0.275, 0.4749, 0.0042], ["Si", 0.4829, 0.2702, 0.9992], ["Si", 0.7787, 0.9798, 0.9957], ["Si", 0.5124, 0.7254, 0.007], ["Si", 0.7203, 0.5215, 0.0005], ["Zr", 0.3933, 0.0967, 0.8131], ["Zr", 0.2473, 0.6492, 0.5349], ["Ta", 0.8685, 0.9835, 0.8369], ["O", 0.2638, 0.9494, 0.9591], ["O", 0.9625, 0.282, 0.9542], ["Ta", 0.2373, 0.0112, 0.7235], ["O", 0.29, 0.6553, 0.7313], ["O", 0.2803, 0.1897, 0.6028], ["Ta", 0.6855, 0.7287, 0.7153], ["O", 0.2942, 0.9612, 0.8703], ["O", 0.5851, 0.5881, 0.4509], ["O", 0.3106, 0.4707, 0.5458], ["O", 0.4419, 0.1478, 0.6637], ["O", 0.3572, 0.4002, 0.7132], ["O", 0.117, 0.316, 0.5736], ["O", 0.8818, 0.8718, 0.9865], ["O", 0.9472, 0.6145, 0.6303], ["O", 0.7249, 0.7311, 0.4903], ["O", 0.9021, 0.1157, 0.8718], ["O", 0.9513, 0.8496, 0.4825], ["O", 0.4306, 0.7614, 0.9654], ["O", 0.5414, 0.9586, 0.4942], ["O", 0.9263, 0.7955, 0.5695], ["O", 0.0381, 0.6084, 0.713], ["O", 0.9842, 0.5487, 0.9084], ["O", 0.6325, 0.1554, 0.5955], ["O", 0.2194, 0.5196, 0.8696], ["O", 0.207, 0.6584, 0.6418], ["O", 0.841, 0.8094, 0.854], ["O", 0.2185, 0.6755, 0.4738], ["O", 0.0624, 0.8296, 0.6558], ["Zr", 0.759, 0.6478, 0.6205], ["Zr", 0.3893, 0.6151, 0.8555], ["O", 0.8479, 0.3691, 0.7274], ["O", 0.161, 0.8084, 0.5604], ["O", 0.0866, 0.5773, 0.5666], ["Zr", 0.8838, 0.6795, 0.5176], ["Zr", 0.9576, 0.4379, 0.595], ["O", 0.3256, 0.1484, 0.7475], ["Ta", 0.1363, 0.6268, 0.9185], ["O", 0.7804, 0.5924, 0.7353], ["Zr", 0.7463, 0.1904, 0.5451], ["O", 0.4975, 0.6725, 0.8055], ["O", 0.6593, 0.76, 0.583], ["Ta", 0.3854, 0.8769, 0.9222], ["O", 0.2863, 0.2432, 0.826], ["Ta", 0.1122, 0.1876, 0.6255], ["O", 0.9822, 0.5595, 0.4829], ["O", 0.3655, 0.9113, 0.7096], ["O", 0.2649, 0.731, 0.8119], ["Ta", 0.4655, 0.1297, 0.6034], ["O", 0.8189, 0.0375, 0.7815], ["O", 0.8341, 0.0357, 0.5396], ["Ta", 0.8961, 0.6328, 0.8611], ["Ta", 0.4235, 0.5257, 0.7462], ["Ta", 0.1948, 0.3854, 0.8271], ["O", 0.7954, 0.448, 0.6394], ["Ta", 0.0674, 0.727, 0.6064], ["O", 0.6171, 0.6279, 0.9912], ["Zr", 0.996, 0.9605, 0.5417], ["O", 0.743, 0.0408, 0.9506], ["O", 0.7075, 0.8058, 0.7771], ["O", 0.78, 0.7764, 0.669], ["O", 0.3656, 0.8583, 0.4514], ["O", 0.1357, 0.8675, 0.7324], ["Ta", 0.2789, 0.3073, 0.5479], ["Zr", 0.9143, 0.2948, 0.8929], ["Zr", 0.4758, 0.2501, 0.7153], ["O", 0.7473, 0.4707, 0.9524], ["O", 0.3982, 0.3981, 0.4518], ["Zr", 0.3875, 0.7998, 0.7655], ["O", 0.6896, 0.976, 0.8521], ["O", 0.2445, 0.2573, 0.4912], ["O", 0.058, 0.7358, 0.8697], ["O", 0.8246, 0.5628, 0.562], ["O", 0.5729, 0.4388, 0.7431], ["Zr", 0.6699, 0.4558, 0.8948], ["O", 0.1597, 0.0994, 0.6778], ["O", 0.2679, 0.9559, 0.7897], ["O", 0.3774, 0.3744, 0.9894], ["O", 0.8632, 0.3104, 0.5632], ["O", 0.6984, 0.2263, 0.4841], ["O", 0.122, 0.1248, 0.9877], ["O", 0.5073, 0.9841, 0.9314], ["O", 0.7133, 0.6352, 0.8708], ["O", 0.6392, 0.5917, 0.6706], ["O", 0.0356, 0.0666, 0.5949], ["Zr", 0.6383, 0.7894, 0.84], ["O", 0.508, 0.9222, 0.7978], ["Ta", 0.181, 0.8534, 0.8429], ["O", 0.6366, 0.9248, 0.7132], ["O", 0.5008, 0.1407, 0.8594], ["Zr", 0.6194, 0.1202, 0.9084], ["O", 0.4957, 0.4931, 0.8839], ["O", 0.4129, 0.7177, 0.5432], ["O", 0.9421, 0.6063, 0.806], ["O", 0.5558, 0.1402, 0.7657], ["O", 0.0718, 0.3201, 0.8622], ["Ta", 0.7178, 0.4331, 0.6934], ["Zr", 0.951, 0.5001, 0.7526], ["O", 0.4894, 0.7765, 0.8795], ["O", 0.2668, 0.7392, 0.8964], ["O", 0.039, 0.9415, 0.8259], ["Ta", 0.6519, 0.9894, 0.766], ["O", 0.8716, 0.3667, 0.4509], ["O", 0.4555, 0.9674, 0.5868], ["O", 0.6298, 0.29, 0.6826], ["O", 0.0698, 0.0415, 0.4885], ["O", 0.3497, 0.4841, 0.8004], ["O", 0.0669, 0.7278, 0.9621], ["O", 0.013, 0.3133, 0.6452], ["O", 0.4426, 0.2431, 0.5545], ["O", 0.0978, 0.4091, 0.7786], ["Ta", 0.152, 0.7213, 0.6958], ["O", 0.72, 0.2751, 0.8925], ["Zr", 0.5374, 0.8411, 0.5472], ["O", 0.2228, 0.5335, 0.9595], ["O", 0.5435, 0.2286, 0.9545], ["O", 0.5103, 0.692, 0.727], ["O", 0.8368, 0.4498, 0.8607]]}, "structure_after_r2scan": {"lattice_angstrom": [[10.88, 0.0, 0.0], [0.0, 10.88, 0.0], [0.0, 0.0, 31.039]], "sites_fractional": [["Si", 0.0055, 0.9668, 0.4461], ["Si", 0.292, 0.2978, 0.4398], ["Si", 0.9653, 0.4886, 0.4384], ["Si", 0.2741, 0.7579, 0.4317], ["Si", 0.4803, 0.9643, 0.4412], ["Si", 0.7724, 0.2676, 0.4379], ["Si", 0.4992, 0.493, 0.4239], ["Si", 0.6873, 0.7044, 0.4382], ["Si", 0.1257, 0.3826, 0.3994], ["Si", 0.3789, 0.127, 0.4014], ["Si", 0.1253, 0.8685, 0.3942], ["Si", 0.3738, 0.6228, 0.386], ["Si", 0.6333, 0.3626, 0.3899], ["Si", 0.8794, 0.1085, 0.4017], ["Si", 0.6166, 0.8673, 0.3942], ["Si", 0.8575, 0.624, 0.395], ["Si", 0.0014, 0.2448, 0.3549], ["Si", 0.2509, 0.0037, 0.3529], ["Si", 0.9937, 0.7469, 0.3516], ["Si", 0.2419, 0.4959, 0.3489], ["Si", 0.4975, 0.242, 0.3506], ["Si", 0.7507, 0.997, 0.3531], ["Si", 0.5001, 0.7504, 0.3469], ["Si", 0.7476, 0.498, 0.3481], ["Si", 0.125, 0.125, 0.3067], ["Si", 0.375, 0.375, 0.3067], ["Si", 0.125, 0.625, 0.3067], ["Si", 0.375, 0.875, 0.3067], ["Si", 0.625, 0.125, 0.3067], ["Si", 0.875, 0.375, 0.3067], ["Si", 0.625, 0.625, 0.3067], ["Si", 0.875, 0.875, 0.3067], ["Si", 0.0, 0.0, 0.2629], ["Si", 0.25, 0.25, 0.2629], ["Si", 0.0, 0.5, 0.2629], ["Si", 0.25, 0.75, 0.2629], ["Si", 0.5, 0.0, 0.2629], ["Si", 0.75, 0.25, 0.2629], ["Si", 0.5, 0.5, 0.2629], ["Si", 0.75, 0.75, 0.2629], ["Si", 0.125, 0.375, 0.2191], ["Si", 0.375, 0.125, 0.2191], ["Si", 0.125, 0.875, 0.2191], ["Si", 0.375, 0.625, 0.2191], ["Si", 0.625, 0.375, 0.2191], ["Si", 0.875, 0.125, 0.2191], ["Si", 0.625, 0.875, 0.2191], ["Si", 0.875, 0.625, 0.2191], ["Si", 0.0, 0.25, 0.1753], ["Si", 0.25, 0.0, 0.1753], ["Si", 0.0, 0.75, 0.1753], ["Si", 0.25, 0.5, 0.1753], ["Si", 0.5, 0.25, 0.1753], ["Si", 0.75, 0.0, 0.1753], ["Si", 0.5, 0.75, 0.1753], ["Si", 0.75, 0.5, 0.1753], ["Si", 0.125, 0.125, 0.1314], ["Si", 0.375, 0.375, 0.1314], ["Si", 0.125, 0.625, 0.1314], ["Si", 0.375, 0.875, 0.1314], ["Si", 0.625, 0.125, 0.1314], ["Si", 0.875, 0.375, 0.1314], ["Si", 0.625, 0.625, 0.1314], ["Si", 0.875, 0.875, 0.1314], ["Si", 0.9978, 0.0044, 0.0888], ["Si", 0.2502, 0.25, 0.0873], ["Si", 0.9991, 0.5012, 0.0861], ["Si", 0.2481, 0.7523, 0.0884], ["Si", 0.5013, 0.0011, 0.0857], ["Si", 0.7511, 0.2499, 0.0865], ["Si", 0.5017, 0.4984, 0.0897], ["Si", 0.7503, 0.7526, 0.0861], ["Si", 0.1249, 0.3752, 0.0428], ["Si", 0.3772, 0.1288, 0.0417], ["Si", 0.1271, 0.8844, 0.0461], ["Si", 0.3751, 0.6243, 0.048], ["Si", 0.6277, 0.3798, 0.0441], ["Si", 0.8788, 0.1279, 0.0422], ["Si", 0.6306, 0.883, 0.0402], ["Si", 0.8786, 0.6291, 0.0408], ["Si", 0.0229, 0.2323, 0.9982], ["Si", 0.2264, 0.0261, 0.0006], ["Si", 0.9884, 0.7827, 0.0023], ["Si", 0.2759, 0.4813, 0.0041], ["Si", 0.482, 0.2804, 0.0011], ["Si", 0.7832, 0.9856, 0.9959], ["Si", 0.5162, 0.7286, 0.006], ["Si", 0.7248, 0.5285, 0.0003], ["Zr", 0.4077, 0.1056, 0.8142], ["Zr", 0.2667, 0.6627, 0.5342], ["Ta", 0.8857, 0.9928, 0.8346], ["O", 0.2759, 0.9603, 0.9566], ["O", 0.9697, 0.2884, 0.953], ["Ta", 0.2608, 0.0317, 0.7222], ["O", 0.3295, 0.6511, 0.7257], ["O", 0.3033, 0.2102, 0.6001], ["Ta", 0.7101, 0.751, 0.7119], ["O", 0.3129, 0.9718, 0.8672], ["O", 0.5879, 0.5929, 0.4497], ["O", 0.332, 0.4845, 0.542], ["O", 0.4664, 0.1611, 0.6575], ["O", 0.4147, 0.4092, 0.7173], ["O", 0.1368, 0.3324, 0.572], ["O", 0.8831, 0.8764, 0.9838], ["O", 0.9619, 0.6273, 0.6274], ["O", 0.7149, 0.7502, 0.4884], ["O", 0.9105, 0.1248, 0.8703], ["O", 0.9513, 0.8588, 0.48], ["O", 0.4387, 0.7665, 0.9629], ["O", 0.5492, 0.9726, 0.4875], ["O", 0.9414, 0.8053, 0.5665], ["O", 0.0832, 0.5961, 0.7059], ["O", 0.9968, 0.5626, 0.9062], ["O", 0.6518, 0.1862, 0.593], ["O", 0.233, 0.5325, 0.8686], ["O", 0.2395, 0.6672, 0.632], ["O", 0.8522, 0.8229, 0.8555], ["O", 0.2265, 0.6811, 0.4738], ["O", 0.0881, 0.8249, 0.656], ["Zr", 0.7737, 0.6607, 0.6178], ["Zr", 0.4011, 0.6259, 0.854], ["O", 0.8762, 0.3882, 0.7266], ["O", 0.1726, 0.8248, 0.5573], ["O", 0.1073, 0.5888, 0.5662], ["Zr", 0.8787, 0.6954, 0.5146], ["Zr", 0.9746, 0.449, 0.5925], ["O", 0.3397, 0.169, 0.7471], ["Ta", 0.1467, 0.6421, 0.9181], ["O", 0.827, 0.6214, 0.7262], ["Zr", 0.7686, 0.2022, 0.5429], ["O", 0.51, 0.6782, 0.8017], ["O", 0.6831, 0.7657, 0.5758], ["Ta", 0.3988, 0.8859, 0.921], ["O", 0.3028, 0.2514, 0.8278], ["Ta", 0.1339, 0.2007, 0.622], ["O", 0.9787, 0.5719, 0.482], ["O", 0.4056, 0.9574, 0.7092], ["O", 0.2799, 0.7472, 0.808], ["Ta", 0.4876, 0.1435, 0.5967], ["O", 0.8433, 0.0496, 0.7788], ["O", 0.852, 0.0445, 0.539], ["Ta", 0.9094, 0.6452, 0.8591], ["Ta", 0.4653, 0.5451, 0.751], ["Ta", 0.2128, 0.3958, 0.8276], ["O", 0.8119, 0.4608, 0.6377], ["Ta", 0.0799, 0.7383, 0.6026], ["O", 0.6184, 0.6303, 0.9887], ["Zr", 0.0162, 0.9695, 0.5381], ["O", 0.7509, 0.0533, 0.9509], ["O", 0.7278, 0.8113, 0.7751], ["O", 0.7922, 0.7989, 0.6621], ["O", 0.3675, 0.8653, 0.4491], ["O", 0.2085, 0.8533, 0.7267], ["Ta", 0.2962, 0.3214, 0.5442], ["Zr", 0.9257, 0.3052, 0.8918], ["Zr", 0.496, 0.2449, 0.7121], ["O", 0.7588, 0.4817, 0.9516], ["O", 0.4009, 0.4021, 0.4498], ["Zr", 0.3956, 0.8172, 0.7579], ["O", 0.701, 0.9824, 0.8381], ["O", 0.247, 0.2659, 0.4896], ["O", 0.0725, 0.7468, 0.8667], ["O", 0.8407, 0.5725, 0.5599], ["O", 0.626, 0.4925, 0.7474], ["Zr", 0.6828, 0.4702, 0.8942], ["O", 0.1822, 0.1108, 0.6746], ["O", 0.2729, 0.977, 0.787], ["O", 0.3769, 0.3812, 0.9878], ["O", 0.8873, 0.3244, 0.5582], ["O", 0.7086, 0.2301, 0.4833], ["O", 0.1248, 0.1275, 0.9845], ["O", 0.523, 0.9903, 0.9301], ["O", 0.7257, 0.645, 0.8669], ["O", 0.6594, 0.6097, 0.6697], ["O", 0.0639, 0.0782, 0.59], ["Zr", 0.6491, 0.7959, 0.8357], ["O", 0.5165, 0.9285, 0.7937], ["Ta", 0.1964, 0.8646, 0.8404], ["O", 0.6704, 0.9415, 0.7136], ["O", 0.5195, 0.1433, 0.8594], ["Zr", 0.6263, 0.14, 0.9127], ["O", 0.5083, 0.5096, 0.8835], ["O", 0.4306, 0.7383, 0.5378], ["O", 0.9553, 0.6209, 0.8038], ["O", 0.5738, 0.1497, 0.7656], ["O", 0.0826, 0.3325, 0.8602], ["Ta", 0.7447, 0.4556, 0.694], ["Zr", 0.98, 0.5187, 0.75], ["O", 0.5004, 0.7879, 0.8758], ["O", 0.2776, 0.7528, 0.8939], ["O", 0.0531, 0.9498, 0.8222], ["Ta", 0.6725, 0.0028, 0.7681], ["O", 0.8764, 0.3716, 0.4502], ["O", 0.492, 0.9821, 0.5795], ["O", 0.6519, 0.3135, 0.6891], ["O", 0.0786, 0.0462, 0.4835], ["O", 0.3736, 0.4908, 0.8019], ["O", 0.0714, 0.7422, 0.96], ["O", 0.0287, 0.3213, 0.6419], ["O", 0.4569, 0.2476, 0.5467], ["O", 0.1231, 0.4258, 0.7783], ["Ta", 0.1941, 0.7111, 0.688], ["O", 0.7304, 0.2886, 0.892], ["Zr", 0.5652, 0.8505, 0.5381], ["O", 0.2252, 0.5429, 0.959], ["O", 0.543, 0.2415, 0.9554], ["O", 0.5357, 0.7245, 0.7246], ["O", 0.8501, 0.4618, 0.8599]]}, "definitions": "The barrier for holes is the channel's valence edge less the insulator's, and that for electrons is the insulator's conduction edge less the channel's. By our own rule, the glass's valence edge passes over one filled level for every 20 anions, which in oxides usually puts it 0.2 to 0.7 eV under the highest, and with nitrogen can put it further. Its conduction edge passes over up to as many empty levels that are spread over fewer than ten atoms.", "run_times": ["r²SCAN and HSE06 on the channel's crystal in our DFT code (8 atoms): 26 s on 16 vCPUs (Intel Xeon).", "melt, quench and vibrations of the glass with PET-MAD, 6 runs (104 atoms): 978 to 2,252 s each on 4 vCPUs (AMD EPYC, Intel Xeon).", "r²SCAN relaxation of the glass in our DFT code, 6 runs (104 atoms): 138 to 628 s each on 16 vCPUs (AMD EPYC, Intel Xeon).", "levels of the glass in our DFT code, once with HSE06 and twice with dielectric-dependent PBE0, 6 runs (104 atoms): 210 to 450 s each on 16 vCPUs (AMD EPYC).", "melt and quench of the insulator on the channel with PET-MAD, 10 runs (208 atoms): 458 to 1,160 s each on 16 vCPUs (AMD EPYC, Intel Xeon).", "r²SCAN relaxation of the stack in our DFT code, 10 runs (208 atoms): 94 to 381 s each on 16 vCPUs (AMD EPYC, Intel Xeon)."]}